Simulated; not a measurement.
{"formula": "Ba5Se4S", "space_group": "Immm", "property": "Seebeck coefficient against doping and temperature", "of": {"carriers": "holes"}, "method": {"name": "Boltzmann equation at a constant relaxation time, on r²SCAN's bands with spin–orbit coupling and without rVV10", "program": "The DFT code and BoltzTraP2 26.3.1", "known_error": "In our only tests with gaps over 1 eV in r²SCAN, on three oxides and TiCoSb, whose gaps reach 2.2 eV, it fell short of all 14 measured coefficients, typically by a third. Our checks add no k-points between the lines that a note describes, so a value can occasionally be off by several times what they show, above all where many bands cross near an edge, as in a supercell."}, "notes": ["Each mass is that of one parabolic band with as many holes and the same conductivity or Seebeck coefficient.", "The values without an axis are for grains of all orientations side by side.", "While one sign of carrier conducts, the coefficient depends on how the relaxation time changes with energy, and not on its length. The second set of values has scattering in proportion to the density of states, which in doped crystals missed measurements by more, nearly always falling short, and sometimes had the wrong sign.", "Doping only moves the Fermi level in the static crystal's bands, which is crude at 10²¹ per cm³. Phonon drag and polarons are left out, and whether the crystal can be so doped or so heated isn't calculated.", "The remaining notes are on the crystal's structure and ground state.", "The gap in r²SCAN+rVV10 is typically 20 to 30% too narrow, by our tests."], "values": {"net_doping_per_cm3": [1e+18, 1e+19, 1e+20, 1e+21], "seebeck_coefficient_microvolt_per_K": {"300 K": [549, 353, 174, 75], "600 K": [671, 474, 283, 130], "900 K": [743, 545, 350, 174]}, "seebeck_coefficient_with_scattering_by_density_of_states_microvolt_per_K": {"300 K": [468, 275, 106, 7], "600 K": [577, 379, 190, 48], "900 K": [646, 448, 254, 88]}, "seebeck_coefficient_by_axis_microvolt_per_K": {"a": {"300 K": [551, 354, 175, 79], "600 K": [672, 475, 284, 130], "900 K": [741, 543, 347, 169]}, "b": {"300 K": [551, 356, 181, 80], "600 K": [681, 483, 293, 138], "900 K": [753, 555, 359, 182]}, "c": {"300 K": [544, 347, 164, 62], "600 K": [654, 456, 265, 116], "900 K": [728, 530, 336, 166]}}, "conductivity_over_relaxation_time_1e18_per_ohm_m_s": {"300 K": [0.033, 0.33, 3.1, 23], "600 K": [0.026, 0.26, 2.5, 21], "900 K": [0.021, 0.21, 2.1, 18]}, "conductivity_over_relaxation_time_by_axis_1e18_per_ohm_m_s": {"a": {"300 K": [0.03, 0.3, 2.9, 22], "600 K": [0.025, 0.25, 2.4, 20], "900 K": [0.02, 0.2, 1.9, 17]}, "b": {"300 K": [0.04, 0.4, 3.8, 31], "600 K": [0.034, 0.34, 3.3, 28], "900 K": [0.028, 0.28, 2.8, 25]}, "c": {"300 K": [0.028, 0.28, 2.6, 16], "600 K": [0.021, 0.2, 1.9, 14], "900 K": [0.015, 0.15, 1.5, 12]}}, "fermi_level_below_the_valence_band_top_eV": {"300 K": [-0.09, -0.03, 0.04, 0.18], "600 K": [-0.26, -0.14, -0.01, 0.15], "900 K": [-0.46, -0.28, -0.1, 0.11]}, "conductivity_mass_in_electron_masses": {"300 K": [0.86, 0.86, 0.9, 1.2], "600 K": [1.1, 1.1, 1.1, 1.4], "900 K": [1.3, 1.3, 1.4, 1.6]}, "seebeck_mass_in_electron_masses": {"300 K": [1.5, 1.5, 1.6, 2.6], "600 K": [2.0, 2.0, 2.1, 2.5], "900 K": [2.3, 2.3, 2.3, 2.6]}, "highest_power_factor_over_relaxation_time_1e10_W_per_m_K2_s": {"300 K": 13, "600 K": 35, "900 K": 55}, "doping_at_that_power_factor_per_cm3": {"300 K": 1e+21, "600 K": 1e+21, "900 K": 1e+21}, "seebeck_coefficient_at_that_power_factor_microvolt_per_K": {"300 K": 75, "600 K": 130, "900 K": 174}, "with_a_coefficient_of_at_least_100_microvolt_per_K": {"highest_power_factor_over_relaxation_time_1e10_W_per_m_K2_s": {"300 K": 11}, "doping_at_that_power_factor_per_cm3": {"300 K": 4e+20}, "seebeck_coefficient_at_that_power_factor_microvolt_per_K": {"300 K": 101}}, "gap_of_these_bands_eV": 2.25}, "structure": {"cell": {"a": 4.64, "b": 6.57, "c": 23.216}, "sites": [["Ba", "2a", 0, 0, 0], ["Ba", "4i", 0, 0, 0.2007], ["Ba", "4i", 0, 0, 0.4036], ["Se", "4j", 0.5, 0, 0.0996], ["Se", "4j", 0.5, 0, 0.3016], ["S", "2d", 0.5, 0, 0.5]], "relaxed_in": "r²SCAN+rVV10", "starting_structure": "a calculated one from the Alexandria database"}, "ground_state": {"method": "r²SCAN+rVV10", "program": "dft", "energy_above_hull_meV_per_atom": 4, "magnetic_order": "none"}, "notes_on_the_results": {"notes": ["The bands have a gap of 2.25 eV, against a gap of 2.37 eV without spin–orbit coupling.", "Within 0.3 eV of their top, the valence bands have maxima at Γ (one valley), at Γ (one valley, 0.02 eV lower), at the zone-boundary point k = (0.5, 0, 0.5) (one valley, 0.16 eV lower), at the zone-boundary point k = (0, 0, 1) (one valley, 0.17 eV lower) and further off at other points. Here k is in the reciprocal axes of the conventional cell. Valleys with a barrier of under 15 meV between them count as one. Where two bands cross, the interpolation can make the crossing look like a valley.", "The sums count the calculated bands' states within 1.2 eV of the band edges, with BoltzTraP2's limit on the Fermi function's argument (fd._FD_XMAX) set to 60. For the second set, our script finds the mean squared velocity at each energy in bins of 0.005 meV, on up to eight randomly shifted k-meshes.", "BoltzTraP2 interpolated the bands from 794 k-points that symmetry leaves distinct, and misses further points near the edges by about 1 meV. The crystal's lattice planes lie up to 11.6 Å apart, so each k-point near a band edge was put on a line of 16 across the zone, at right angles to those planes. As a check, the sums were repeated with lines of half as many, and with a Fourier series that is smoother from one line to the next, each time with other random shifts. That changes the given tables of Seebeck coefficients and conductivities by 3% or less, with a coefficient's size taken as at least 86 μV/K and at most 500.", "The highest power factor is sought among the dopings of 10¹⁷ to 10²¹ per cm³ that give the coefficient the carriers' own sign, and leave the Fermi level within 0.5 eV of the gap. At 300, 600 and 900 K it is still rising at one of those limits. At 300 K its coefficient is under 100 μV/K in size, so the carriers' own conduction of heat would leave a poor thermoelectric."]}, "run_times": {"this_property": ["r²SCAN single point, 2 runs (10 atoms): 9 s (25 k-points) and 16 s (120 k-points) on 4 vCPUs (AMD EPYC).", "r²SCAN single point with band energies, 2 runs (10 atoms, 25 k-points): 10 s (bands at 13 k-points) and 20 s (bands at 59 k-points) on 4 vCPUs (AMD EPYC).", "r²SCAN+SOC single point with band energies, 3 runs (10 atoms, 25 k-points): from 43 s (bands at 32 k-points) to 77 s (bands at 168 k-points) on 16 vCPUs (Intel Xeon), summing to 3.0 min.", "r²SCAN+SOC single point with band energies, 3 runs (10 atoms, 25 k-points): from 67 s (bands at 173 k-points) to 4.5 min (bands at 172 k-points) on 16 vCPUs (Intel Xeon), summing to 8.0 min.", "BoltzTraP2, band interpolation and Boltzmann transport, 3 runs (10 atoms, 17 bands): from 26 s (418 irreducible k-points) to 32 s (794 irreducible k-points) on 4 vCPUs (Intel Xeon), summing to 87 s.", "BoltzTraP2, band interpolation and search for valleys (10 atoms, 17 bands, 282 irreducible k-points): 2 s on 4 vCPUs (AMD EPYC).", "Together these used 3.1 vCPU-hours."]}}